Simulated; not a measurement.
{"formula": "Rb3Pu3SnSe8", "space_group": "R-3m", "property": "Bader charges", "method": {"name": "r²SCAN+rVV10, with Bader's analysis of the density", "program": "our DFT code", "known_error": "In our tests on over 100 crystals, our DFT code's and VASP's mean charges of an element differed by 0.01 e in the median, and by about 0.3 e at most, in perchlorates, where our DFT code's match a calculation with all the electrons."}, "notes": ["Sites are numbered by element in the order of the structure's list, and are given only where an element's atoms differ by 0.05 e or more.", "A Bader charge is not an oxidation state: in a salt it's usually smaller, and in an alloy it also counts how the atoms share the space.", "Our own script averages the atoms' charges, and gives any maximum of the density on a bond between two like atoms of a non-metal or metalloid to those atoms.", "Electrons between the atoms, as in an electride, count as an atom's unless the density has a maximum there.", "The values leave out spin–orbit coupling.", "The remaining notes are on the crystal's structure and ground state.", "A partly filled 5f shell has several states in r²SCAN, and a calculation can end in one that is up to 0.1 eV per atom above the lowest, with another gap and another ranking of the magnetic orders.", "r²SCAN puts the filled 5f levels of plutonium too high and the empty ones too low, which can close a gap, and then makes its magnetic order unreliable.", "r²SCAN+rVV10 can give a metal moments that are too large, or that the real one lacks, and can choose the wrong order."], "caution": "The crystal's structure or ground state is in some doubt; see the notes after the results.", "values": {"mean_charges_e": {"Rb": 0.8, "Pu": 1.76, "Sn": 1.27, "Se": -1.12}, "charges_of_unlike_sites_e": {"Se1": -1.23, "Se2": -1.08}, "mean_basin_volumes_Å3": {"Rb": 29.1, "Pu": 21.6, "Sn": 18.8, "Se": 37.8}}, "structure": {"cell": {"a": 8.437, "c": 23.968}, "sites": [["Rb", "9d", 0.5, 0, 0.5], ["Pu", "9e", 0.5, 0, 0], ["Sn", "3a", 0, 0, 0], ["Se", "6c", 0, 0, 0.2668], ["Se", "18h", 0.1726, 0.8274, 0.6031]], "relaxed_in": "r²SCAN+rVV10", "starting_structure": "a calculated one from the Alexandria database"}, "ground_state": {"method": "r²SCAN+rVV10", "program": "our DFT code", "energy_above_hull_meV_per_atom": 33, "magnetic_order": "ferromagnetic", "kind_of_order_is_decided_in_this_method": false}, "notes_on_the_results": {"notes": ["The basins leave out 4% of the cell, where the density is under 0.001 electrons per bohr³.", "The remaining notes are on the crystal's structure and ground state.", "The ground state's moments on plutonium are the spins alone, without the orbital moments that spin–orbit coupling brings. The real moments on plutonium, and their order, may be quite different, or they may vanish.", "The magnetic order is undecided, since the lowest states are too close to rank with confidence.", "Spin–orbit coupling takes the ground state's density of states at the Fermi level from 0.55 to 0.66 per eV per atom."]}, "run_times": {"this_property": ["Our DFT code, r²SCAN+rVV10 single point with Bader charges (15 atoms, 6×6×6 k-mesh, spin-polarised): 2.2 min on 16 vCPUs (AMD EPYC)."]}}